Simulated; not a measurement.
{"formula": "ScF3", "space_group": "Pm-3m", "property": "band gap", "method": {"name": "HSE06, without phonons or spin–orbit coupling, but for the values that name the coupling", "program": "dft", "known_error": "In our tests on 19 halides to which it gave over 6 eV, HSE06 was 2 eV narrower than the measured gap on average."}, "values": {"band_gap_eV": 8.8, "gap_type": "indirect", "valence_top_at": "R", "conduction_bottom_at": "Γ", "least_direct_gap_eV": 9.31, "least_direct_gap_at": "Γ", "band_gap_with_spin_orbit_eV": 8.78}, "structure": {"cell": {"a": 4.03}, "sites": [["Sc", "1a", 0, 0, 0], ["F", "3d", 0.5, 0, 0]], "relaxed_in": "r²SCAN", "starting_structure": "a measured one from the Crystallography Open Database"}, "ground_state": {"method": "r²SCAN", "program": "dft", "energy_above_hull_meV_per_atom": 0, "band_gap_eV": 6.98, "magnetic_order": "none"}, "notes_on_the_results": {"notes": ["The gap with spin–orbit coupling is HSE06's, less the 0.02 eV that the coupling takes from the gap in r²SCAN on this structure."]}, "run_times": {"this_property": ["HSE06 single point with band energies (4 atoms, 5×5×5 k-mesh, bands at 1 k-point): 18 s on 16 vCPUs (AMD EPYC).", "r²SCAN+SOC single point with band energies (4 atoms, 128 k-points, with a search for the band edges): 7 s on 4 vCPUs (AMD EPYC).", "Together these used 5.3 vCPU-minutes.", "Of these, the runs added for a study of the band edges with spin–orbit coupling used 28 vCPU-seconds."]}}